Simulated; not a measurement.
{"formula": "Cs2Sn(NH2)6", "space_group": "P-3", "property": "phonon spectrum", "method": {"name": "harmonic phonons by finite displacements in r²SCAN+rVV10", "program": "The DFT code for the forces and phonopy 4.13 for the interpolation, with our own scripts for the force constants and sums", "known_error": "In our tests of r²SCAN on insulators without moments, the highest optical frequency at Γ, without any longitudinal shift, was typically 1.3% from the measured one (91 crystals) and the entropy at 298 K 1.2% (62), with nine in ten within about 6 and 4%, but one soft polar mode was 30% too low."}, "notes": ["The force constants are from frozen waves at 4 distinct wavevectors, on a superlattice that is at least 11 Å across.", "The LO–TO splitting is from Born charges and ε∞ found by perturbation theory with r²SCAN.", "The sums over the modes are given whether or not the crystal survives to each temperature, and leave out anharmonicity and thermal expansion.", "An instability between the calculated wavevectors could be missed, as could a weak one to a uniform strain.", "The Debye temperature is that of a Debye spectrum with the same mean frequency, and can lie far from the usual one, which rests on the sound waves.", "The dispersion's lines are in the reciprocal axes of the conventional cell, and run from Γ up to the wave that doubles the primitive cell. A point with * is interpolated, which is least sure for the lowest branches, and can make a real mode imaginary. At ζ = 0 the longitudinal modes have their shift for that direction.", "The values leave out spin–orbit coupling.", "The remaining notes are on the crystal's structure and ground state.", "The gap in r²SCAN+rVV10 is typically 20 to 30% too narrow, by our tests."], "caution": "Some of these results are doubtful; see the notes after them.", "structure": {"cell": {"a": 6.869, "c": 5.554}, "sites": [["Cs", "2d", "1/3", "2/3", 0.2402], ["Sn", "1a", 0, 0, 0], ["N", "6g", 0.1071, 0.3028, 0.7824], ["H", "6g", 0.0682, 0.2584, 0.6064], ["H", "6g", 0.1269, 0.7226, 0.7853]], "relaxed_in": "r²SCAN+rVV10", "starting_structure": "a calculated one from the Materials Project"}, "values": {"has_imaginary_modes": false, "highest_frequency_cm-1": 3514, "optical_frequencies_at_gamma_cm-1": [40, 63, 63, 71, 89, 89, 154, 154, 176, 212, 224, 224, 257, 257, 260, 280, 280, 281, 353, 353, 392, 396, 396, 415, 420, 420, 455, 463, 463, 523, 614, 614, 628, 628, 676, 689, 726, 726, 748, 748, 780, 808, 1523, 1535, 1535, 1567, 1567, 1576, 3414, 3415, 3415, 3415, 3417, 3417, 3508, 3508, 3509, 3512, 3512, 3514], "frequencies_at_zone_boundary_cm-1": {"L": [35, 38, 55, 57, 63, 75, 75, 80, 82, 143, 146, 183, 185, 202, 217, 223, 280, 284, 289, 292, 300, 357, 363, 387, 412, 414, 419, 425, 449, 452, 456, 477, 477, 616, 622, 624, 633, 654, 656, 733, 735, 749, 756, 763, 805, 1526, 1547, 1553, 1566, 1566, 1572, 3414, 3415, 3415, 3416, 3416, 3416, 3507, 3508, 3509, 3512, 3512, 3513], "M": [39, 40, 42, 54, 60, 67, 71, 78, 87, 146, 151, 177, 211, 224, 228, 253, 263, 264, 280, 283, 289, 352, 359, 365, 400, 404, 414, 426, 457, 458, 460, 494, 498, 605, 621, 632, 637, 654, 680, 723, 742, 750, 763, 770, 797, 1518, 1536, 1539, 1566, 1567, 1577, 3415, 3415, 3415, 3416, 3416, 3417, 3508, 3508, 3509, 3512, 3512, 3514], "A": [42, 42, 48, 51, 55, 55, 75, 84, 84, 153, 153, 178, 178, 208, 221, 227, 275, 275, 282, 292, 292, 357, 357, 413, 413, 413, 413, 419, 453, 454, 454, 480, 498, 616, 616, 626, 626, 675, 683, 733, 733, 736, 736, 761, 827, 1533, 1547, 1547, 1565, 1565, 1574, 3414, 3415, 3415, 3416, 3416, 3416, 3509, 3509, 3509, 3511, 3511, 3514]}, "dispersion_cm-1": {"(ζ, 0, 0)": {"ζ = 0": [0, 0, 0, 40, 63, 63, 71, 89, 101, 154, 154, 176, 212, 224, 230, 257, 260, 267, 280, 280, 281, 353, 353, 392, 396, 398, 415, 420, 455, 463, 463, 463, 523, 614, 614, 628, 668, 676, 689, 726, 726, 748, 750, 780, 808, 1523, 1535, 1536, 1567, 1567, 1576, 3414, 3415, 3415, 3415, 3417, 3417, 3508, 3508, 3509, 3512, 3512, 3514], "ζ = 1/4*": [23, 25, 35, 45, 62, 65, 68, 88, 92, 150, 152, 177, 212, 224, 229, 255, 260, 265, 280, 282, 285, 353, 357, 372, 399, 410, 412, 421, 456, 459, 462, 474, 515, 609, 615, 630, 653, 671, 680, 725, 733, 749, 758, 774, 803, 1521, 1536, 1538, 1566, 1567, 1577, 3414, 3415, 3415, 3416, 3416, 3417, 3508, 3508, 3509, 3512, 3512, 3514], "ζ = 1/2": [39, 40, 42, 54, 60, 67, 71, 78, 87, 146, 151, 177, 211, 224, 228, 253, 263, 264, 280, 283, 289, 352, 359, 365, 400, 404, 414, 426, 457, 458, 460, 494, 498, 605, 621, 632, 637, 654, 680, 723, 742, 750, 763, 770, 797, 1518, 1536, 1539, 1566, 1567, 1577, 3415, 3415, 3415, 3416, 3416, 3417, 3508, 3508, 3509, 3512, 3512, 3514]}, "(ζ, ζ, 0)": {"ζ = 0": [0, 0, 0, 40, 63, 63, 71, 89, 101, 154, 154, 176, 212, 224, 230, 257, 260, 267, 280, 280, 281, 353, 353, 392, 396, 398, 415, 420, 455, 463, 463, 463, 523, 614, 614, 628, 668, 676, 689, 726, 726, 748, 750, 780, 808, 1523, 1535, 1536, 1567, 1567, 1576, 3414, 3415, 3415, 3415, 3417, 3417, 3508, 3508, 3509, 3512, 3512, 3514], "ζ = 1/3*": [43, 43, 53, 55, 55, 57, 77, 82, 82, 148, 148, 177, 211, 225, 225, 253, 264, 264, 283, 286, 286, 356, 356, 360, 404, 410, 410, 436, 436, 458, 485, 485, 493, 617, 619, 619, 631, 666, 666, 738, 738, 743, 766, 766, 795, 1518, 1538, 1538, 1566, 1566, 1577, 3415, 3415, 3415, 3416, 3416, 3417, 3508, 3509, 3509, 3512, 3512, 3514], "ζ = 1/2": [39, 40, 42, 54, 60, 67, 71, 78, 87, 146, 151, 177, 211, 224, 228, 253, 263, 264, 280, 283, 289, 352, 359, 365, 400, 404, 414, 426, 457, 458, 460, 494, 498, 605, 621, 632, 637, 654, 680, 723, 742, 750, 763, 770, 797, 1518, 1536, 1539, 1566, 1567, 1577, 3415, 3415, 3415, 3416, 3416, 3417, 3508, 3508, 3509, 3512, 3512, 3514]}, "(0, 0, ζ)": {"ζ = 0": [0, 0, 0, 40, 63, 63, 79, 89, 89, 154, 154, 176, 224, 224, 240, 257, 257, 260, 280, 280, 281, 353, 353, 392, 396, 396, 420, 420, 433, 455, 463, 463, 544, 614, 614, 628, 628, 676, 695, 726, 726, 748, 748, 781, 808, 1523, 1535, 1535, 1567, 1567, 1579, 3414, 3415, 3415, 3415, 3417, 3417, 3508, 3508, 3509, 3512, 3512, 3514], "ζ = 1/4*": [26, 26, 40, 44, 60, 60, 75, 87, 87, 151, 151, 189, 201, 201, 227, 250, 265, 265, 281, 289, 289, 354, 354, 402, 402, 412, 418, 418, 440, 454, 460, 460, 532, 615, 615, 627, 627, 676, 689, 727, 727, 744, 744, 769, 819, 1528, 1541, 1541, 1566, 1566, 1577, 3414, 3415, 3415, 3416, 3416, 3416, 3508, 3508, 3509, 3512, 3512, 3514], "ζ = 1/2": [42, 42, 48, 51, 55, 55, 75, 84, 84, 153, 153, 178, 178, 208, 221, 227, 275, 275, 282, 292, 292, 357, 357, 413, 413, 413, 413, 419, 453, 454, 454, 480, 498, 616, 616, 626, 626, 675, 683, 733, 733, 736, 736, 761, 827, 1533, 1547, 1547, 1565, 1565, 1574, 3414, 3415, 3415, 3416, 3416, 3416, 3509, 3509, 3509, 3511, 3511, 3514]}}, "density_of_states": {"bin_width_cm-1": 200, "percent_of_modes": [20, 18, 14, 18, 1, 0, 0, 10, 0, 0, 0, 0, 0, 0, 0, 0, 0, 19]}, "mean_frequency_cm-1": 1073, "mean_frequency_by_element_cm-1": {"Cs": 61, "Sn": 160, "N": 467, "H": 1621}, "debye_temperature_of_the_mean_frequency_K": 2059, "widest_gap_cm-1": 1835, "branch_groups": [{"branches": 9, "range_cm-1": [0, 101], "kinetic_energy_percent": {"Cs": 65, "Sn": 23, "N": 11}}, {"branches": 2, "range_cm-1": [142, 154], "kinetic_energy_percent": {"N": 84, "H": 13}}, {"branches": 10, "range_cm-1": [176, 301], "kinetic_energy_percent": {"N": 78, "H": 16}}, {"branches": 12, "range_cm-1": [352, 544], "kinetic_energy_percent": {"H": 52, "N": 44}}, {"branches": 6, "range_cm-1": [605, 695], "kinetic_energy_percent": {"H": 90}}, {"branches": 5, "range_cm-1": [723, 781], "kinetic_energy_percent": {"H": 91}}, {"branches": 1, "range_cm-1": [795, 827], "kinetic_energy_percent": {"H": 93}}, {"branches": 3, "range_cm-1": [1518, 1553], "kinetic_energy_percent": {"H": 92}}, {"branches": 3, "range_cm-1": [1565, 1579], "kinetic_energy_percent": {"H": 93}}, {"branches": 6, "range_cm-1": [3414, 3417], "kinetic_energy_percent": {"H": 96}}, {"branches": 6, "range_cm-1": [3507, 3514], "kinetic_energy_percent": {"H": 92}}], "zero_point_energy_meV_per_atom": 199.6, "vibrational_free_energy_meV_per_atom": {"50 K": 199, "100 K": 197, "200 K": 189, "298 K": 175, "600 K": 108, "1000 K": -23}, "vibrational_entropy_J_per_K_mol_atoms": {"50 K": 2.4, "100 K": 5.4, "200 K": 11.0, "298 K": 15.8, "600 K": 26.5, "1000 K": 35.9}, "isochoric_heat_capacity_J_per_K_mol_atoms": {"50 K": 3.2, "100 K": 5.9, "200 K": 10.4, "298 K": 13.3, "600 K": 17.2, "1000 K": 19.7}, "isochoric_specific_heat_at_298_K_J_per_g_K": 0.58, "mean_on_site_force_constant_N_per_m": {"Cs": 42, "Sn": 344, "N": 551, "H": 256}, "rms_displacement_along_one_axis_at_298_K_Å": {"Cs": 0.158, "Sn": 0.124, "N": 0.143, "H": 0.207}, "rms_displacement_along_one_axis_at_0_K_Å": {"Cs": 0.05, "Sn": 0.042, "N": 0.072, "H": 0.15}, "rms_displacement_by_axis_at_298_K_Å": {"Cs": {"c": 0.191, "perpendicular to c": 0.138}, "Sn": {"c": 0.122, "perpendicular to c": 0.126}, "N": {"c": 0.143, "perpendicular to c": 0.143}, "H": {"c": 0.195, "perpendicular to c": 0.212}}}, "ground_state": {"method": "r²SCAN+rVV10", "program": "dft", "energy_above_hull_meV_per_atom": 0, "magnetic_order": "none"}, "notes_on_the_results": {"notes": ["The optical frequencies at Γ are without the shift of the longitudinal modes, which takes none above the highest.", "The zone's boundary is listed only where a wave doubles the cell. The softest mode there has 88% of its kinetic energy on Cs, and moves the atoms mostly along c. Cs moves furthest.", "The displacements are rough, since they rest on long waves that slide layers, chains or molecules past one another."]}, "run_times": {"this_property": ["r²SCAN+rVV10 single point (21 atoms, 72 k-points): 13 s on 4 vCPUs (AMD EPYC).", "r²SCAN+rVV10 single point, 101 runs: from 6 s (21 atoms, 72 k-points) to 18 s (42 atoms, 36 k-points) on 16 vCPUs, summing to 19 min.", "r²SCAN DFPT permittivity and Born charges with their ground state (21 atoms, 4×4×4 k-mesh, further k-points of its own for the field's response): 15 s on 16 vCPUs (AMD EPYC).", "phonopy, phonon spectrum and thermal properties from given force constants (21 atoms): 10 s on 4 vCPUs (AMD EPYC).", "phonopy, phonon density of states from given force constants (21 atoms): 6 s on 4 vCPUs (AMD EPYC).", "phonopy, phonon dispersion from given force constants (21 atoms): 2 s on 4 vCPUs (AMD EPYC).", "Together these used 5.3 vCPU-hours."]}}